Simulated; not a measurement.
{"formula": "K2Nd2PaSe6", "space_group": "C2/m", "property": "effective masses", "method": {"name": "r²SCAN+rVV10 without spin–orbit coupling or phonons, as the bare bands' conductivity masses, averaged over each edge's carriers at 300 K", "program": "Our DFT code and BoltzTraP2 26.3.1", "known_error": "We have no test on magnets or on bands as narrow as its holes', whose masses depend strongly on the functional, and whose real carriers often hop as small polarons."}, "notes": ["A carrier's mass is the harmonic mean over directions.", "The distance to the next band is the least at one k-point, among the states within 0.1 eV of the edge.", "A density-of-states mass is that of one band with both spins which would hold as many carriers.", "Real 4f levels, which are left out, can lie within the gap, and then take the place of a band edge.", "The moments are held in their order, which a real crystal may have lost at 300 K. Another order, even of nearly the same energy, can halve or double a heavy mass.", "Values are capped at 50 mₑ. A heavier mass is only rough, and the interpolation's noise can make it far too light.", "In reality an actinide's 5f bands are much changed by spin–orbit coupling and by correlation, which are left out, so the figures for any edge that is made of them are only a rough guide.", "Coordinates of k are in the reciprocal axes of the conventional cell.", "The remaining notes are on the crystal's structure and ground state.", "Few compounds of Pa have been made, so a missing competing phase is likelier than usual.", "Nd is calculated as trivalent, with its 4f electrons held in the core, so their moment and levels are left out. Its PAW file is pslibrary's, regenerated with an added f projector that was set by agreement with VASP.", "A partly filled 5f shell has several states in r²SCAN, and a calculation can end in one that is up to 0.1 eV per atom above the lowest, with another gap and another ranking of the magnetic orders.", "r²SCAN puts the filled 5f levels of protactinium too high and the empty ones too low, so the real gap may be much wider than r²SCAN's.", "The ground state's values with spin–orbit coupling are our DFT code's without it, plus the changes that VASP finds in r²SCAN, since our DFT code can't add it with our PAW files that hold 4f electrons in the core.", "r²SCAN+rVV10 can choose the wrong magnetic order, or give one to a crystal that really has none."], "caution": "Some of these results are doubtful; see the notes after them.", "structure": {"cell": {"a": 7.398, "b": 12.747, "c": 8.037, "beta": 108.1}, "sites": [["K", "4g", 0, 0.1692, 0], ["Nd", "4h", 0, 0.334, 0.5], ["Pa", "2c", 0, 0, 0.5], ["Se", "4i", 0.2515, 0, 0.2913], ["Se", "8j", 0.2323, 0.1624, 0.7091]], "relaxed_in": "r²SCAN+rVV10", "starting_structure": "a calculated one from the Alexandria database"}, "values": {"electron_mass_mₑ": 1.4, "electron_masses_by_direction_mₑ": {"at 13° from the normal to the bc plane": 1.2, "along b": 1.4, "at 13° from c": 1.6}, "electron_density_of_states_mass_mₑ": 1.2, "effective_density_of_conduction_states_at_300_K_per_cm3": 3.2e+19, "conduction_bottom_at": "zone-boundary point k = (0, 1, 0)", "distance_to_the_next_conduction_band_of_its_spin_eV": 0.03, "distance_to_the_conduction_bottom_of_the_other_spin_eV": 0.08, "hole_mass_mₑ": "over 50", "hole_masses_by_direction_mₑ": {"at 2° from a": 36, "along b": "over 50", "at 2° from the normal to the ab plane": "over 50"}, "hole_density_of_states_mass_mₑ": 12, "effective_density_of_valence_states_at_300_K_per_cm3": 1e+21, "valence_top_at": "Γ", "distance_to_the_next_valence_band_of_its_spin_eV": 1.77, "distance_to_the_valence_top_of_the_other_spin_eV": 1.77}, "ground_state": {"method": "r²SCAN+rVV10", "program": "our DFT code", "energy_above_hull_meV_per_atom": 23, "magnetic_order_without_4f_moments": "ferromagnetic", "kind_of_order_is_decided_in_this_method": false}, "notes_on_the_results": {"notes": ["Holes, whose edge lies at Γ: 36.4 mₑ at 2° from a, 56 along b and 310 at 2° from the normal to the ab plane, with a harmonic mean of 62. Their density-of-states mass, that of one band with both spins which would hold as many carriers as all their valleys do, is 11.7 mₑ. At the edge's own wavevector, the next band of its spin lies 1.86 eV lower. Among the states within 0.1 eV of the edge, that vertical distance falls to about 1.77 eV. The other spin's edge lies about 1.77 eV lower.", "HSE06 puts the valence top at zone-boundary point k = (0, 1, 0), so the holes' masses may differ from these.", "The gap of these bands, 0.68 eV, is well under HSE06's, 2.01, so their edges may be other states than the real ones, or have other shapes.", "The remaining notes are on the crystal's structure and ground state.", "The ground state's moments on protactinium are the spins alone, without the orbital moments that spin–orbit coupling brings. The real moments on protactinium, and their order, may be quite different, or they may vanish.", "The magnetic order is undecided, since the lowest states are too close to rank with confidence."]}, "run_times": {"this_property": ["Our DFT code, r²SCAN+rVV10 single point with band energies, 5 runs (11 atoms, 108 k-points, spin-polarised): from 30 s (bands at 55 k-points) to 1.8 min (bands at 320 k-points) on 16 vCPUs (Intel Xeon), summing to 6.1 min.", "BoltzTraP2, band interpolation and Boltzmann transport (11 atoms, 9 bands, 570 irreducible k-points): 10 s on 4 vCPUs (AMD EPYC).", "Together these used 98 vCPU-minutes."]}}